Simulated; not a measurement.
{"series": "Hyperfine couplings: single H atoms in oxygen vacancies in amorphous In–Ga–Zn oxides with Ga:Zn = 1:3", "what_changes": "In's share of the cations, and the rate of cooling where the members' names differ in it", "about": "These values are gathered from the members' own records, and the series may have further members that aren't given here. A pair of members is compared in the methods that have both. The methods disagree on it if two put it in opposite orders, each by more than any stated margin, and it's otherwise too close to tell if one is within that margin. Signs are counted likewise. A percentage is null where the mean size is within the margin. Agreement between methods doesn't show that they're right.", "quantities": [{"quantity": "the mean over a film of the standard deviation of the whole ESR pattern at charge 0 (with one electron trapped on metals), in mT", "methods_and_checks": ["Plane-wave PAW DFT in VASP 6.6.1, with the potentials In_d, Ga_d_GW, Zn, O and H, at 450 eV, in a periodic amorphous cell of about 72 metal atoms, made self-consistent at the one k-point (¼, ¼, ¼). Each run begins with a rough one in PBEsol, which in a charged cell gives a BRMIX warning, as it starts from neutral atoms. Every run is a single point at a structure that r²SCAN relaxed in our DFT code, in a cell that a learned potential had quenched. A defect's structure is a minimum from a search about one site. It needn't be the lowest there, nor its charge the stable one. The cell has one defect for about 100 O, and a uniform background cancels any charge. Its O are matched to the perfect film's by the least movement, which also names any vacant site, and a distance from the defect is from the nearest of that site and its H. r²SCAN and LAK are meta-GGAs, and HSE06 is a screened hybrid. A hyperfine coupling, as ESR or ENDOR sees it, is between the cell's one unpaired electron and a nucleus, with the atoms at rest, scalar relativity and no spin–orbit coupling. It has an isotropic (Fermi contact) part and a dipolar one, and its principal values include both. The core's polarisation is included for O, and left out for the metals. The nuclear g-factors are 5.586 for ¹H, −0.758 for ¹⁷O, 1.231 for ¹¹⁵In, 1.344 for ⁶⁹Ga and 0.350 for ⁶⁷Zn, from PySCF's table. An atom's spin is that within its own sphere, so the atoms' spins add up to less than one, and H's small sphere holds only about 37% of a neutral H atom's. The spread is the share of the atoms over which the spin lies, by the participation ratio of their spins' sizes. The pattern's standard deviation is that in field of all the ESR lines together, resolved splittings included, from the couplings of all the cell's In, Ga and H, taken as those isotopes, over all directions, at a g of 2 and in a much greater field. It isn't one line's width, and where one nucleus gives most of it, ESR may see separate lines. In, Ga and Zn count as bonded to O within 2.65, 2.35 and 2.5 Å, and to H within 2.45, 2.2 and 2.25, and H to O within 1.3. Such a form is almost never the stable one, and many sites have none. Of about 2,100, 99% lay over the mean of the two neighbouring charges in HSE06, and a neutral H atom by 1.7 to 3.2 eV. In eight small radicals in r²SCAN, each element's largest principal values were on average within 3% of those of PySCF with all electrons. In another, whose spin lies in a p orbital of O, r²SCAN's isotropic part there was 50% too large, and HSE06's 4%. At a Zn with spin in its d shell, the core's term that is left out can exceed the isotropic coupling. In six defects' cells in r²SCAN, four k-points moved the largest isotropic coupling by at most 3%, though in three the gap closed, so a larger cell, which wasn't tried, might not hold the electron so. LAK's and HSE06's values are at r²SCAN's structure, and would differ at their own. No second code has repeated a film. Against the largest principal values at ten nuclei, of interstitial Zn in ZnSe, H in CaF₂, muonium in MgO and the radicals ZnH, GaO and InO, HSE06's median miss was 5%, with eight within 30%, which passes our bars of 15% and three quarters. r²SCAN's was 5%, and LAK's 6%. But the only Ga and In among them, in GaO and InO, were 46 and 68% too small in HSE06, 30 and 44% in r²SCAN, and 10 and 12% in LAK. We found no measured coupling of a vacancy, or in a film. Sites with no such form, which can be most of them, give no value. Two sites that lead to one form count once, and a quantity is over those that have it in all its methods. The methods share their atoms, so they can agree on a difference that is only the sample's scatter."], "members": [{"member": "In:Ga:Zn = 2:1:3, cooled at 10 K/ps", "note": "Over 10 values, with a standard error of about 58.4. In 3, the form is a separate and much higher structure. In 6, the form is shallow in r²SCAN, and may ionise in a larger cell. In 2, the form relaxes to another structure in HSE06.", "r²SCAN": 235.1, "LAK": 238.5, "HSE06": 255.1}, {"member": "In:Ga:Zn = 5:1:3, cooled at 10 K/ps", "note": "Over 5 values, with a standard error of about 82.0. In 2, the form lies over another that a wider search found at its site. In 3, the form is shallow in r²SCAN, and may ionise in a larger cell. In 1, the form relaxes to another structure in HSE06. In 1, the form relaxes to another structure in HSE06, and ionises.", "r²SCAN": 292.3, "LAK": 300.2, "HSE06": 311.2}], "agreement": {"margin": 115.9, "all methods": {"on_each_member's_sign": {"agree": 2, "disagree": 0}, "on_each_pair's_order": {"agree": 0, "disagree": 0, "too_close_to_tell": 1}}, "LAK against r²SCAN": {"on_each_member's_sign": {"agree": 2, "disagree": 0}, "on_each_pair's_order": {"agree": 0, "disagree": 0, "too_close_to_tell": 1}, "mean_difference": 5.65, "mean_absolute_difference_as_percent_of_the_mean_size": 2.1, "mean_absolute_difference_in_changes_between_members_as_percent_of_their_mean_size": null}, "HSE06 against r²SCAN": {"on_each_member's_sign": {"agree": 2, "disagree": 0}, "on_each_pair's_order": {"agree": 0, "disagree": 0, "too_close_to_tell": 1}, "mean_difference": 19.4, "mean_absolute_difference_as_percent_of_the_mean_size": 7.4, "mean_absolute_difference_in_changes_between_members_as_percent_of_their_mean_size": null}}}, {"quantity": "the mean over a film of ¹H's isotropic coupling at an H that isn't a hydroxyl's at charge 0 (with one electron trapped on metals), in MHz", "methods_and_checks": ["Plane-wave PAW DFT in VASP 6.6.1, with the potentials In_d, Ga_d_GW, Zn, O and H, at 450 eV, in a periodic amorphous cell of about 72 metal atoms, made self-consistent at the one k-point (¼, ¼, ¼). Each run begins with a rough one in PBEsol, which in a charged cell gives a BRMIX warning, as it starts from neutral atoms. Every run is a single point at a structure that r²SCAN relaxed in our DFT code, in a cell that a learned potential had quenched. A defect's structure is a minimum from a search about one site. It needn't be the lowest there, nor its charge the stable one. The cell has one defect for about 100 O, and a uniform background cancels any charge. Its O are matched to the perfect film's by the least movement, which also names any vacant site, and a distance from the defect is from the nearest of that site and its H. r²SCAN and LAK are meta-GGAs, and HSE06 is a screened hybrid. A hyperfine coupling, as ESR or ENDOR sees it, is between the cell's one unpaired electron and a nucleus, with the atoms at rest, scalar relativity and no spin–orbit coupling. It has an isotropic (Fermi contact) part and a dipolar one, and its principal values include both. The core's polarisation is included for O, and left out for the metals. The nuclear g-factors are 5.586 for ¹H, −0.758 for ¹⁷O, 1.231 for ¹¹⁵In, 1.344 for ⁶⁹Ga and 0.350 for ⁶⁷Zn, from PySCF's table. An atom's spin is that within its own sphere, so the atoms' spins add up to less than one, and H's small sphere holds only about 37% of a neutral H atom's. The spread is the share of the atoms over which the spin lies, by the participation ratio of their spins' sizes. The pattern's standard deviation is that in field of all the ESR lines together, resolved splittings included, from the couplings of all the cell's In, Ga and H, taken as those isotopes, over all directions, at a g of 2 and in a much greater field. It isn't one line's width, and where one nucleus gives most of it, ESR may see separate lines. In, Ga and Zn count as bonded to O within 2.65, 2.35 and 2.5 Å, and to H within 2.45, 2.2 and 2.25, and H to O within 1.3. Such a form is almost never the stable one, and many sites have none. Of about 2,100, 99% lay over the mean of the two neighbouring charges in HSE06, and a neutral H atom by 1.7 to 3.2 eV. In eight small radicals in r²SCAN, each element's largest principal values were on average within 3% of those of PySCF with all electrons. In another, whose spin lies in a p orbital of O, r²SCAN's isotropic part there was 50% too large, and HSE06's 4%. At a Zn with spin in its d shell, the core's term that is left out can exceed the isotropic coupling. In six defects' cells in r²SCAN, four k-points moved the largest isotropic coupling by at most 3%, though in three the gap closed, so a larger cell, which wasn't tried, might not hold the electron so. LAK's and HSE06's values are at r²SCAN's structure, and would differ at their own. No second code has repeated a film. Against the largest principal values at ten nuclei, of interstitial Zn in ZnSe, H in CaF₂, muonium in MgO and the radicals ZnH, GaO and InO, HSE06's median miss was 5%, with eight within 30%, which passes our bars of 15% and three quarters. r²SCAN's was 5%, and LAK's 6%. But the only Ga and In among them, in GaO and InO, were 46 and 68% too small in HSE06, 30 and 44% in r²SCAN, and 10 and 12% in LAK. We found no measured coupling of a vacancy, or in a film. Sites with no such form, which can be most of them, give no value. Two sites that lead to one form count once, and a quantity is over those that have it in all its methods. The methods share their atoms, so they can agree on a difference that is only the sample's scatter."], "members": [{"member": "In:Ga:Zn = 2:1:3, cooled at 10 K/ps", "note": "Over 10 values, with a standard error of about 13. In 3, the form is a separate and much higher structure. In 6, the form is shallow in r²SCAN, and may ionise in a larger cell. In 2, the form relaxes to another structure in HSE06.", "r²SCAN": 52.0, "LAK": 48.0, "HSE06": 46.0}, {"member": "In:Ga:Zn = 5:1:3, cooled at 10 K/ps", "note": "Over 5 values, with a standard error of about 15. In 2, the form lies over another that a wider search found at its site. In 3, the form is shallow in r²SCAN, and may ionise in a larger cell. In 1, the form relaxes to another structure in HSE06. In 1, the form relaxes to another structure in HSE06, and ionises.", "r²SCAN": 59.0, "LAK": 54.0, "HSE06": 49.0}], "agreement": {"margin": 21.0, "all methods": {"on_each_member's_sign": {"agree": 2, "disagree": 0}, "on_each_pair's_order": {"agree": 0, "disagree": 0, "too_close_to_tell": 1}}, "LAK against r²SCAN": {"on_each_member's_sign": {"agree": 2, "disagree": 0}, "on_each_pair's_order": {"agree": 0, "disagree": 0, "too_close_to_tell": 1}, "mean_difference": -4.5, "mean_absolute_difference_as_percent_of_the_mean_size": 8.1, "mean_absolute_difference_in_changes_between_members_as_percent_of_their_mean_size": null}, "HSE06 against r²SCAN": {"on_each_member's_sign": {"agree": 2, "disagree": 0}, "on_each_pair's_order": {"agree": 0, "disagree": 0, "too_close_to_tell": 1}, "mean_difference": -8.0, "mean_absolute_difference_as_percent_of_the_mean_size": 14.4, "mean_absolute_difference_in_changes_between_members_as_percent_of_their_mean_size": null}}}, {"quantity": "the mean over a film of ¹¹⁵In's isotropic coupling at the metal with the most spin at charge 0 (with one electron trapped on metals), in MHz", "methods_and_checks": ["Plane-wave PAW DFT in VASP 6.6.1, with the potentials In_d, Ga_d_GW, Zn, O and H, at 450 eV, in a periodic amorphous cell of about 72 metal atoms, made self-consistent at the one k-point (¼, ¼, ¼). Each run begins with a rough one in PBEsol, which in a charged cell gives a BRMIX warning, as it starts from neutral atoms. Every run is a single point at a structure that r²SCAN relaxed in our DFT code, in a cell that a learned potential had quenched. A defect's structure is a minimum from a search about one site. It needn't be the lowest there, nor its charge the stable one. The cell has one defect for about 100 O, and a uniform background cancels any charge. Its O are matched to the perfect film's by the least movement, which also names any vacant site, and a distance from the defect is from the nearest of that site and its H. r²SCAN and LAK are meta-GGAs, and HSE06 is a screened hybrid. A hyperfine coupling, as ESR or ENDOR sees it, is between the cell's one unpaired electron and a nucleus, with the atoms at rest, scalar relativity and no spin–orbit coupling. It has an isotropic (Fermi contact) part and a dipolar one, and its principal values include both. The core's polarisation is included for O, and left out for the metals. The nuclear g-factors are 5.586 for ¹H, −0.758 for ¹⁷O, 1.231 for ¹¹⁵In, 1.344 for ⁶⁹Ga and 0.350 for ⁶⁷Zn, from PySCF's table. An atom's spin is that within its own sphere, so the atoms' spins add up to less than one, and H's small sphere holds only about 37% of a neutral H atom's. The spread is the share of the atoms over which the spin lies, by the participation ratio of their spins' sizes. The pattern's standard deviation is that in field of all the ESR lines together, resolved splittings included, from the couplings of all the cell's In, Ga and H, taken as those isotopes, over all directions, at a g of 2 and in a much greater field. It isn't one line's width, and where one nucleus gives most of it, ESR may see separate lines. In, Ga and Zn count as bonded to O within 2.65, 2.35 and 2.5 Å, and to H within 2.45, 2.2 and 2.25, and H to O within 1.3. Such a form is almost never the stable one, and many sites have none. Of about 2,100, 99% lay over the mean of the two neighbouring charges in HSE06, and a neutral H atom by 1.7 to 3.2 eV. In eight small radicals in r²SCAN, each element's largest principal values were on average within 3% of those of PySCF with all electrons. In another, whose spin lies in a p orbital of O, r²SCAN's isotropic part there was 50% too large, and HSE06's 4%. At a Zn with spin in its d shell, the core's term that is left out can exceed the isotropic coupling. In six defects' cells in r²SCAN, four k-points moved the largest isotropic coupling by at most 3%, though in three the gap closed, so a larger cell, which wasn't tried, might not hold the electron so. LAK's and HSE06's values are at r²SCAN's structure, and would differ at their own. No second code has repeated a film. Against the largest principal values at ten nuclei, of interstitial Zn in ZnSe, H in CaF₂, muonium in MgO and the radicals ZnH, GaO and InO, HSE06's median miss was 5%, with eight within 30%, which passes our bars of 15% and three quarters. r²SCAN's was 5%, and LAK's 6%. But the only Ga and In among them, in GaO and InO, were 46 and 68% too small in HSE06, 30 and 44% in r²SCAN, and 10 and 12% in LAK. We found no measured coupling of a vacancy, or in a film. Sites with no such form, which can be most of them, give no value. Two sites that lead to one form count once, and a quantity is over those that have it in all its methods. The methods share their atoms, so they can agree on a difference that is only the sample's scatter."], "members": [{"member": "In:Ga:Zn = 2:1:3, cooled at 10 K/ps", "note": "Over 6 values, with a standard error of about 584. In 4, the form is shallow in r²SCAN, and may ionise in a larger cell. In 1, the form is a separate and much higher structure. In 2, the form relaxes to another structure in HSE06.", "r²SCAN": 3223.0, "LAK": 3302.0, "HSE06": 3528.0}, {"member": "In:Ga:Zn = 5:1:3, cooled at 10 K/ps", "note": "Over 4 values, with a standard error of about 806. In 2, the form lies over another that a wider search found at its site. In 2, the form is shallow in r²SCAN, and may ionise in a larger cell. In 1, the form relaxes to another structure in HSE06. In 1, the form relaxes to another structure in HSE06, and ionises."}]}]}